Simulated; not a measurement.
{"formula": "SrCoZn", "space_group": "Imma", "property": "orbital make-up of the electronic states", "method": {"name": "r²SCAN, with Löwdin's projections of the states", "program": "our DFT code", "known_error": "In our tests on 61 crystals, our DFT code and VASP agreed within 0.05 eV on a centre and 1 point on a share nine times in ten, but another choice of orbitals often changes a share by 10 to 60% of itself, and typically moves a centre by 0.1 eV, or by 0.3 for an early metal's d and 0.7 for a metal's p."}, "notes": ["Our DFT code projects the states on free atoms' orbitals, made orthogonal by Löwdin's method, and our own script averages over energy, so counts and shares are approximate.", "A shell's centre is the mean energy of the middle 80% of its filled states, over all its element's atoms, and its marks are the means around their 10% and 90% points. Its count includes its share of the bonds, so a formally empty shell has one too.", "In our tests against measurement (in arXiv:1505.05245 and arXiv:2007.11150), r²SCAN put the d states of Zn and Cd 1.6 to 3.2 eV too high.", "Energies are from the Fermi level, and states are counted down to −12 eV, or −17 for Zn 3d. A shell may have gaps between its marks, so its centre is a mean and needn't be a level. Weight in a distant band can pull a mark far out, and the centre too.", "Densities of states are of both spins, and are converged to about 5%, except beside narrow peaks and in dips. Those at the Fermi level are averaged over about 0.1 eV, so beside a steep edge they take in its tail.", "The rest of the states lies in shells that aren't named, such as most elements' outer s, or in no orbital, as between the atoms. Most metals' empty p shells aren't projected on, so their neighbours' counts and shares take in part of that weight.", "The empty d shell of Sr is projected on for the shares, and not for the counts.", "The d shell of Sr is wide enough to take in part of the neighbours' states, so its weight at the Fermi level can be too high.", "The remaining notes are on the crystal's structure and ground state.", "r²SCAN puts the magnetic metals Cr, Fe and Co too low in energy beside many of their compounds, so one that has been made can seem unstable, most of all where that element is among its competing phases.", "r²SCAN can give a metal moments that are too large, or that the real one lacks, and can choose the wrong order."], "values": {"filled_shells": {"Co 3d": {"electrons_per_atom": 7.9, "centre_eV": -1.84, "lower_mark_eV": -3.1, "upper_mark_eV": -0.6}, "Zn 3d": {"electrons_per_atom": 10.0, "centre_eV": -7.29, "lower_mark_eV": -7.5, "upper_mark_eV": -7.1}}, "states_at_the_fermi_level_per_eV_per_atom": 0.38, "mean_states_per_eV_per_atom_in_ranges_from_the_fermi_level": {"−1.5 to 0 eV": 1.01, "−0.3 to 0 eV": 0.44, "0 to 0.3 eV": 0.42, "0 to 1.5 eV": 0.67}, "shares_at_the_fermi_level_percent": {"Sr 4d": 39, "Co 3d": 23, "the rest": 37}, "states_at_the_fermi_level_per_eV_per_atom_of_its_element": {"Sr 4d": 0.44, "Co 3d": 0.27, "Zn 3d": 0.005}}, "structure": {"cell": {"a": 5.283, "b": 5.59, "c": 8.099}, "sites": [["Sr", "4e", 0, 0.25, 0.6232], ["Co", "4c", 0.25, 0.25, 0.25], ["Zn", "4a", 0, 0, 0]], "relaxed_in": "r²SCAN", "starting_structure": "a guess, made by putting other elements into a known structure and scaling its cell"}, "ground_state": {"method": "r²SCAN", "program": "our DFT code", "energy_above_hull_meV_per_atom": 298, "magnetic_order": "ferromagnetic"}, "notes_on_the_results": {"notes": ["Within 1.5 eV of the Fermi level the density of states, per eV and atom and averaged over about 0.1 eV, is highest (1.67) at −0.55 eV. It stays above half of that from −2.68 to −0.33 eV, which reaches beyond those 1.5 eV. Within 1.5 eV of the Fermi level it is lowest (0.38) at the Fermi level."]}, "run_times": {"this_property": ["Our DFT code, r²SCAN single point with density of states, 2 runs (6 atoms, 9×9×9 k-mesh, 17×17×17 k-mesh for the density of states, spin-polarised): 57 to 66 s each on 16 vCPUs (AMD EPYC).", "Of these, the runs added for the analysis of the shells (methods run: r²SCAN) used 18 vCPU-minutes.", "Of these, the runs added for the analysis of the Fermi level (methods run: r²SCAN) used 15 vCPU-minutes.", "A calculation may also rest on runs that weren't added for it."]}}